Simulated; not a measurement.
{"reaction": "BH2(OtBu) → BH2(OH) + Me2C=CH2", "what": "Loss of an alkene from OtBu in (tert-butoxy)borane, in the gas", "ligands": {"OtBu": "tert-butoxo", "OH": "hydroxo"}, "about": "Each species is calculated as one uncharged molecule in vacuum, in its lowest form found, whatever its form in a real solid, liquid or vapour. Molecules are chosen to fill series, and some have never been made.", "series": ["Loss of an alkene from OtBu in MH2(OtBu), in the gas", "Loss of an alkene from X in BH2X, in the gas", "Loss of an alkene from OtBu in B(OtBu)Z2, in the gas"], "method": {"program": "The DFT code, in Gaussian basis sets, with all electrons and scalar relativity (X2C).", "structures": "Shapes, conformers and spins were searched with the learned potential OrbMol-v2. The lowest few of each spin were then relaxed in PBE0-D3(BJ), which also gave the harmonic vibrations. That used x2c-TZVPPall on C and H, and the energies' basis on other atoms.", "energies": "Single points on those structures, each with a search for lower electronic states, in x2c-TZVPPall (quadruple zeta from K on) with added diffuse functions, and with no counterpoise correction. Open shells are unrestricted, and so is a singlet where that lowers it. Each species has the spin that is lowest in ωB97M-V, which is the main method. ωB97M(2) is a double hybrid.", "CCSD(T)": "On restricted Hartree–Fock orbitals, in x2c-TZVPPall, plus MP2's change on going to x2c-QZVPPall with added diffuse functions. Hf to Hg instead have cc-pwCVTZ-PP and cc-pwCVQZ-PP, with core potentials. The valence is correlated, with any shells just under it, and the rest is frozen. It isn't extrapolated to a complete basis.", "thermal_terms": "An ideal gas at 1 bar, of rigid rotors with PBE0-D3(BJ)'s unscaled harmonic vibrations. The entropy of modes under about 100 cm⁻¹ is damped by Grimme's formula. Only one conformer counts, so entropies and free energies of floppy molecules are rough. All the methods share these terms, and the spin–orbit shift.", "charges_and_bond_orders": "Intrinsic charges and spin populations come from the DFT code's own form of intrinsic atomic orbitals, and bond orders are Wiberg–Mayer indices in similar orbitals.", "spin_orbit_coupling": "Only degenerate radicals' first-order lowering is counted, from their PBE0 orbitals, or for a free atom from the DFT code's built-in PBE atom."}, "check_against_measurements": "This kind of step is unchecked, as the check had no such case. On 16 measured enthalpies of reductive elimination (of H2, CH4, SiH4 or a halogen, mostly from groups 13 and 14), ωB97M-V is off by a mean of 11 kJ/mol (3.7%), and passes the marks that were set beforehand.", "check_of_the_search": "Of 139 random reactions that were searched again, with 2.5 times the effort and other random starts, 0 of 263 species and 2 of 32 saddles came out over 4 kJ/mol lower. The largest fall in a barrier was 41 kJ/mol (13%). The reaction enthalpies moved by a mean of 0.1 kJ/mol (0.04%). That leaves out 1 whose repeat hadn't ended.", "products_less_reactants": {"enthalpy_at_298_K_kJ_per_mol": {"ωB97M-V": 65.0, "PBE0-D3(BJ)": 68.0, "r²SCAN-D4": 66.6, "ωB97M(2)": 66.7, "CCSD(T)": 62.3}, "agreement": "The 5 values agree on its sign. They span 6 kJ/mol, or 9% of ωB97M-V's.", "its_parts_kJ_per_mol": {"ωB97M-V electronic energy": 72.9, "spin–orbit shift": 0.0, "PBE0-D3(BJ) zero-point energy": -11.7, "heating to 298 K": 3.8}, "PBE0-D3(BJ)_entropy_at_298_K_J_per_mol_K": 173, "ωB97M-V_Gibbs_energy_at_1_bar_kJ_per_mol": {"298 K": 13, "500 K": -22, "700 K": -56}, "D3(BJ)_dispersion's_part_of_PBE0's_value_kJ_per_mol": 10.1}, "barrier": {"path": "One step, in the reactant's spin, in which a hydrogen moves from the alkyl group's second carbon to the ligand's donor atom, whose bond to that group breaks. No other mechanism was searched, and one may be faster.", "search": "It's the lowest found in 24 tries with the learned potential OrbMol-v2, refined in PBE0-D3(BJ). Only the potential's own saddle, which lies close by, was followed downhill to both sides.", "check_against_measurements": "This kind of step is unchecked, as the check had no such case. A check on 9 measured activation energies (of β-hydride elimination from alkyls of B, Al and Ga, and of the decay of SiH4, Si2H6 and GeH4) missed its marks, as only 5 gave a saddle in PBE0. With ωB97M-V added for such saddles, 9 of the same cases give one, and ωB97M-V is off by a mean of 10 kJ/mol (6.3%), and most on Si2H6, whose saddle lies under its products. Its changes between like molecules are 83% off, and too few are clear for a verdict.", "from_the_separate_reactants_to_the_saddle_without_tunnelling": {"enthalpy_at_298_K_kJ_per_mol": {"ωB97M-V": 231.0, "PBE0-D3(BJ)": 219.3, "r²SCAN-D4": 200.1, "ωB97M(2)": 236.1, "CCSD(T)": 242.0}, "agreement": "The 5 values agree on its sign. They span 42 kJ/mol, or 18% of ωB97M-V's.", "its_parts_kJ_per_mol": {"ωB97M-V electronic energy": 252.0, "spin–orbit shift": 0.0, "PBE0-D3(BJ) zero-point energy": -23.3, "heating to 298 K": 2.4}, "PBE0-D3(BJ)_entropy_at_298_K_J_per_mol_K": 21, "ωB97M-V_Gibbs_energy_at_1_bar_kJ_per_mol": {"298 K": 225, "500 K": 221, "700 K": 218}, "D3(BJ)_dispersion's_part_of_PBE0's_value_kJ_per_mol": 1.0}, "saddle_in_PBE0-D3(BJ)": {"imaginary_wavenumber_cm⁻¹": 1166, "breaking": [{"bond": "C–H", "length_Å": 1.252, "order": 0.52}, {"bond": "O–C", "length_Å": 2.226, "order": 0.25}], "forming": [{"bond": "O–H", "length_Å": 1.412, "order": 0.27}], "moving_hydrogen's_intrinsic_charge_e": 0.32, "centre's_intrinsic_charge_e": 0.12, "atoms_Å": "B 0.000 0.000 0.000; H -0.995 0.570 0.394; H 0.413 -0.962 0.622; C 3.416 0.317 -1.578; C 2.302 0.131 -2.534; C 1.703 1.236 -3.166; C 1.967 -1.250 -2.948; O 0.639 0.393 -1.077; H 3.387 -0.423 -0.781; H 4.356 0.185 -2.129; H 3.413 1.319 -1.152; H 2.213 2.192 -3.095; H 0.878 1.179 -2.226; H 1.161 1.055 -4.088; H 2.731 -1.580 -3.664; H 0.999 -1.296 -3.443; H 1.982 -1.936 -2.102"}}, "rates": {"method": "Transition-state theory for this one path, with no tunnelling or recrossing. It's capped where the step or its reverse would outrun the collisions of hard spheres 5 Å across. It's the forward rate alone, in the high-pressure limit, so a small molecule at a reactor's pressure can be far slower, and a surface far faster. The rates aren't checked against measurements, and an error of 10 kJ/mol changes one 8-fold at 300 °C. The methods share their entropies, whose error can be tenfold too, and isn't in the spread.", "200 °C": {"log10_of_the_rate_per_s": {"ωB97M-V": -11.5, "PBE0-D3(BJ)": -10.2, "r²SCAN-D4": -8.1, "ωB97M(2)": -12.0, "CCSD(T)": -12.7}, "spread_across_methods_in_powers_of_ten": 4.6, "in_ωB97M-V": {"set_by": "the saddle", "ΔH_kJ_per_mol": 232, "log10_of_the_prefactor_of_exp(−ΔH/RT)_per_s": 14.1}}, "300 °C": {"log10_of_the_rate_per_s": {"ωB97M-V": -7.0, "PBE0-D3(BJ)": -5.9, "r²SCAN-D4": -4.2, "ωB97M(2)": -7.4, "CCSD(T)": -8.0}, "spread_across_methods_in_powers_of_ten": 3.8, "in_ωB97M-V": {"set_by": "the saddle", "ΔH_kJ_per_mol": 232, "log10_of_the_prefactor_of_exp(−ΔH/RT)_per_s": 14.1}}, "400 °C": {"log10_of_the_rate_per_s": {"ωB97M-V": -3.8, "PBE0-D3(BJ)": -2.9, "r²SCAN-D4": -1.4, "ωB97M(2)": -4.2, "CCSD(T)": -4.7}, "spread_across_methods_in_powers_of_ten": 3.2, "in_ωB97M-V": {"set_by": "the saddle", "ΔH_kJ_per_mol": 232, "log10_of_the_prefactor_of_exp(−ΔH/RT)_per_s": 14.2}}}, "species": [{"species": "BH2(OtBu)", "name": "(tert-butoxy)borane", "formula": "C4H11BO", "spin": "singlet", "starts_relaxed": {"by the learned potential": 32, "by DFT, until clearly higher": 1}, "in_PBE0-D3(BJ)": {"bonds_to_the_centre": [{"ligand": "H", "count": 2, "distances_Å": {"B–H": 1.197}, "bond_order": 0.97, "relaxed_force_constant_N_per_m": 370, "ligand's_intrinsic_charge_e": 0.01}, {"ligand": "OtBu", "count": 1, "distances_Å": {"B–O": 1.338}, "bond_order": 1.32, "relaxed_force_constant_N_per_m": 702, "ligand's_intrinsic_charge_e": -0.13}], "angles_degrees": {"H–B–H": [122], "H–B–O": [116, 122]}, "centre's_charge_e": {"intrinsic": 0.14, "Bader": 2.05}, "dipole_moment_D": 1.93, "highest_filled_level_eV": -8.14, "orbital_gap_eV": 7.78, "zero_point_energy_kJ_per_mol": 388.1, "entropy_at_298_K_J_per_mol_K": 347, "strongest_harmonic_infrared_bands_[cm⁻¹,km/mol]": [[1228, 74], [1394, 87], [1408, 192], [2546, 107], [2635, 184]], "atoms_Å": "B 0.000 0.000 0.000; H -0.910 0.372 0.683; H 0.679 -0.940 0.314; C 2.617 0.518 -1.389; C 1.268 0.383 -2.075; C 1.117 1.418 -3.173; C 1.063 -1.018 -2.623; O 0.216 0.687 -1.128; H 2.722 -0.213 -0.586; H 3.422 0.353 -2.107; H 2.731 1.518 -0.969; H 1.227 2.424 -2.764; H 0.132 1.341 -3.634; H 1.875 1.271 -3.944; H 1.813 -1.237 -3.385; H 0.075 -1.107 -3.078; H 1.153 -1.764 -1.833"}}, {"species": "BH2(OH)", "name": "hydroxyborane", "formula": "H3BO", "spin": "singlet", "starts_relaxed": {"by the learned potential": 24, "by DFT, until clearly higher": 3}, "in_PBE0-D3(BJ)": {"bonds_to_the_centre": [{"ligand": "H", "count": 2, "distances_Å": {"B–H": 1.195}, "bond_order": 0.97, "relaxed_force_constant_N_per_m": 376, "ligand's_intrinsic_charge_e": 0.01}, {"ligand": "OH", "count": 1, "distances_Å": {"B–O": 1.348}, "bond_order": 1.3, "relaxed_force_constant_N_per_m": 685, "ligand's_intrinsic_charge_e": -0.17}], "angles_degrees": {"H–B–H": [123], "H–B–O": [117, 121]}, "centre's_charge_e": {"intrinsic": 0.18, "Bader": 2.06}, "dipole_moment_D": 1.53, "highest_filled_level_eV": -8.88, "orbital_gap_eV": 8.33, "zero_point_energy_kJ_per_mol": 93.1, "entropy_at_298_K_J_per_mol_K": 230, "strongest_harmonic_infrared_bands_[cm⁻¹,km/mol]": [[782, 83], [1178, 116], [1383, 150], [2555, 102], [2657, 172]], "atoms_Å": "B 0.000 0.000 0.000; H 0.407 -1.119 -0.105; H -0.412 0.630 -0.935; O 0.020 0.541 1.235; H -0.316 1.438 1.266"}}, {"species": "Me2C=CH2", "name": "isobutene", "formula": "C4H8", "smiles": "C=C(C)C", "spin": "singlet"}], "run_times": ["search over shapes, conformers and spins, with the learned potential OrbMol-v2, 3 runs (5 to 17 atoms): 17 to 58 s each on 4 vCPUs (AMD EPYC, Intel Xeon).", "PBE0-D3(BJ) relaxations and vibrations, in the DFT code (17 atoms): 68 s on 8 vCPUs (AMD EPYC).", "single points in four functionals, with PBE0's charges and bond orders, in the DFT code, 2 runs (17 atoms): 62 to 64 s each on 8 vCPUs (AMD EPYC).", "PBE0-D3(BJ) relaxations and vibrations, in the DFT code, 2 runs (5 to 12 atoms): 16 to 34 s each on 4 vCPUs (AMD EPYC).", "single points in four functionals, with PBE0's charges and bond orders, in the DFT code, 2 runs (5 to 12 atoms): 25 to 53 s each on 4 vCPUs (AMD EPYC).", "CCSD(T) in a triple-zeta basis, and MP2 in a quadruple-zeta one, in the DFT code, 2 runs (17 atoms): 76 to 106 s each on 16 vCPUs (AMD EPYC, Intel Xeon).", "CCSD(T) in a triple-zeta basis, and MP2 in a quadruple-zeta one, in the DFT code (5 atoms): 9 s on 4 vCPUs (AMD EPYC).", "CCSD(T) in a triple-zeta basis, and MP2 in a quadruple-zeta one, in the DFT code (12 atoms): 16 s on 8 vCPUs (AMD EPYC).", "search for the saddle point, with the learned potential OrbMol-v2 (17 atoms): 191 s on 4 vCPUs (AMD EPYC).", "PBE0-D3(BJ) saddle search and vibrations, in the DFT code (17 atoms): 45 s on 8 vCPUs (AMD EPYC)."]}